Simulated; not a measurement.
{"formula": "Th2Np2N7", "space_group": "Fd-3m", "property": "magnetic ordering temperature, exchange couplings and magnons", "method": {"name": "r²SCAN linear response, with a classical Monte Carlo", "program": "The DFT code and UppASD 6.0.2", "known_error": "Our tests had too few crystals with such spins to give its error."}, "notes": ["The spins are turned slightly, with all the electrons free to relax, and the energy is mapped on E = −Σ J e·e over pairs of unit vectors, so a positive J favours parallel spins.", "The response is on a k-mesh of 108 points, with 232 empty bands and a smearing of 0.05 eV.", "The Curie–Weiss temperature is much rougher than an ordering temperature, and can have the wrong sign where couplings compete.", "With the same couplings, quantum spins S would have mean-field and Curie–Weiss temperatures (S + 1)/S times as large as these classical ones.", "The remaining notes are on the crystal's structure and ground state.", "A partly filled 5f shell has several states in r²SCAN, and a calculation can end in one that is up to 0.1 eV per atom above the lowest, with another gap and another ranking of the magnetic orders.", "The ground state's moments on neptunium are the spins alone, without the orbital moments that spin–orbit coupling brings. The real moments on neptunium, and their order, may be quite different, or they may vanish.", "r²SCAN puts the filled 5f levels of neptunium too high and the empty ones too low, so the real gap may be much wider than r²SCAN's.", "The ground state's two gaps alone don't show whether spin–orbit coupling has inverted the bands.", "With spin–orbit coupling a gap in r²SCAN is usually too narrow, unless the bands are inverted, so it needn't be nearer the real one than the gap without.", "r²SCAN can choose the wrong magnetic order, or give one to a crystal that really has none."], "caution": "Some of these results are doubtful; see the notes after them.", "values": {"curie_temperature_K": null}, "structure": {"origin_choice": 2, "cell": {"a": 10.858}, "sites": [["Th", "16c", 0, 0, 0], ["Np", "16d", 0.5, 0.5, 0.5], ["N", "8a", 0.125, 0.125, 0.125], ["N", "48f", 0.4155, 0.125, 0.125]], "relaxed_in": "r²SCAN", "starting_structure": "a calculated one from the Alexandria database"}, "ground_state": {"method": "r²SCAN", "program": "dft", "energy_above_hull_meV_per_atom": 0, "magnetic_order": "ferromagnetic"}, "notes_on_the_results": {"notes": ["Because of the f moments of Np, none of the figures below is given as a value.", "In this calculation it is an insulator. Its spins are Np 1.00 μB, with what they induce around them. Spin–orbit coupling is left out, and the functional describes the f moments of Np badly, so what follows may be far from the truth.", "The chief couplings in meV, each with the first atom's number of such neighbours: Np–Np +0.04 (2 at 3.84 Å), +0.21 (4 at 6.65 Å), +0.43 (4 at 7.68 Å), +0.23 (2 at 7.68 Å), −0.02 (6 at 7.68 Å).", "All of one atom's couplings add up to: Np +2.89 meV. The model fades them out between 7 and 14 Å, and each sum is of the faded ones, though the chief couplings are given whole. Pairs that the crystal's symmetry relates have different couplings in this order, which no Heisenberg model on a rigid lattice would give. One cause may be that the order strains the cell, so that the pairs' lengths differ from those listed by up to 0.04 Å. The couplings are therefore averaged for all but the magnons, and then add up to: Np +2.89 meV.", "In the model this order is stable against every small turn, so no spiral, canting or other order lies lower.", "In a classical Monte Carlo (UppASD) it orders at 9.1 K, against 11 K in mean field. The Curie–Weiss temperature is +11 K for these classical spins.", "Magnons, by UppASD's linear spin-wave theory without anisotropy: their band is 10 meV wide, and the stiffness D of ħω = Dq² is 48 meV Å², the geometric mean of three principal values that run from 31 to 72. That is an exchange stiffness A of 0.12 pJ/m.", "In our tests this response put near neighbours' couplings up to about 4 meV too far in favour of the order that it started from. With couplings as weak as these, that can decide whether the order is stable, and raise its temperature and its magnons' energies and speeds.", "The remaining notes are on the crystal's structure and ground state.", "In its magnetic order, a distortion strains the crystal by up to 0.5% and shifts atoms by up to 0.04 Å, which is averaged out in the structure that is given."]}, "run_times": {"this_property": ["r²SCAN single point (22 atoms, 48 k-points, spin-polarised, light settings): 2.2 min on 4 vCPUs (Intel Xeon).", "r²SCAN single point with exchange couplings (22 atoms, 108 k-points, spin-polarised): 4.5 min on 16 vCPUs (AMD EPYC).", "UppASD, classical Heisenberg Monte Carlo temperature scan with the model's ground state and spin waves (2 spins and 82 couplings per cell, supercells of some thousands of spins): 20 s on 16 vCPUs (AMD EPYC).", "Together these used 87 vCPU-minutes."]}}